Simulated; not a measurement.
{"formula": "Sr4Pd3Pt", "space_group": "Pmm2", "property": "orbital make-up of the electronic states", "method": {"name": "r²SCAN, with Löwdin's projections of the states", "program": "our DFT code", "known_error": "In our tests on 61 crystals, our DFT code and VASP agreed within 0.05 eV on a centre and 1 point on a share nine times in ten, but another choice of orbitals often changes a share by 10 to 60% of itself, and typically moves a centre by 0.1 eV, or by 0.3 for an early metal's d and 0.7 for a metal's p."}, "notes": ["Our DFT code projects the states on free atoms' orbitals, made orthogonal by Löwdin's method, and our own script averages over energy, so counts and shares are approximate.", "A shell's centre is the mean energy of the middle 80% of its filled states, over all its element's atoms, and its marks are the means around their 10% and 90% points. Its count includes its share of the bonds, so a formally empty shell has one too.", "Energies are from the Fermi level, and states are counted down to −12 eV. A shell may have gaps between its marks, so its centre is a mean and needn't be a level. Weight in a distant band can pull a mark far out, and the centre too.", "Densities of states are of both spins, and are converged to about 5%, except beside narrow peaks and in dips. Those at the Fermi level are averaged over about 0.1 eV, so beside a steep edge they take in its tail.", "The rest of the states lies in shells that aren't named, such as most elements' outer s, or in no orbital, as between the atoms. Most metals' empty p shells aren't projected on, so their neighbours' counts and shares take in part of that weight.", "The empty d shell of Sr is projected on for the shares, and not for the counts.", "The d shell of Sr is wide enough to take in part of the neighbours' states, so its weight at the Fermi level can be too high.", "These states are calculated without spin–orbit coupling, which would split Pt 5d."], "structure": {"cell": {"a": 4.233, "b": 4.521, "c": 11.246}, "sites": [["Sr", "1a", 0, 0, 0], ["Sr", "1b", 0, 0.5, 0.2748], ["Sr", "1c", 0.5, 0, 0.4998], ["Sr", "1d", 0.5, 0.5, 0.7825], ["Pd", "1a", 0, 0, 0.7099], ["Pd", "1b", 0, 0.5, 0.5694], ["Pd", "1c", 0.5, 0, 0.2105], ["Pt", "1d", 0.5, 0.5, 0.0661]], "relaxed_in": "r²SCAN", "starting_structure": "a calculated one from the Alexandria database"}, "values": {"filled_shells": {"Pd 4d": {"electrons_per_atom": 9.7, "centre_eV": -2.29, "lower_mark_eV": -3.2, "upper_mark_eV": -1.3}, "Pt 5d": {"electrons_per_atom": 9.5, "centre_eV": -2.29, "lower_mark_eV": -3.2, "upper_mark_eV": -1.2}}, "states_at_the_fermi_level_per_eV_per_atom": 0.22, "mean_states_per_eV_per_atom_in_ranges_from_the_fermi_level": {"−1.5 to 0 eV": 0.8, "−0.3 to 0 eV": 0.42, "0 to 0.3 eV": 0.14, "0 to 1.5 eV": 0.38}, "shares_at_the_fermi_level_percent": {"Sr 4d": 44, "Pd 4d": 15, "Pt 5d": 6, "the rest": 35}, "states_at_the_fermi_level_per_eV_per_atom_of_its_element": {"Sr 4d": 0.19, "Pd 4d": 0.089, "Pt 5d": 0.11}}, "ground_state": {"method": "r²SCAN", "program": "our DFT code", "energy_above_hull_meV_per_atom": 5, "magnetic_order": "none"}, "notes_on_the_results": {"notes": ["Within 1.5 eV of the Fermi level the density of states, per eV and atom and averaged over about 0.1 eV, is highest (2.58) at the lower end of that range. Within 1.5 eV of the Fermi level it is lowest (0.12) at +0.10 eV."]}, "run_times": {"this_property": ["Our DFT code, r²SCAN single point with density of states, 2 runs (8 atoms, 288 k-points, 1,440-point k-mesh for the density of states): 53 to 64 s each on 16 vCPUs (AMD EPYC).", "Of these, the runs added for the analysis of the shells (methods run: r²SCAN) used 17 vCPU-minutes.", "Of these, the runs added for the analysis of the Fermi level (methods run: r²SCAN) used 14 vCPU-minutes.", "A calculation may also rest on runs that weren't added for it."]}}